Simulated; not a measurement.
{"formula": "Sc5HfRh6", "space_group": "Cmmm", "property": "orbital make-up of the electronic states", "method": {"name": "r²SCAN, with Löwdin's projections of the states", "program": "our DFT code", "known_error": "In our tests on 61 crystals, our DFT code and VASP agreed within 0.05 eV on a centre and 1 point on a share nine times in ten, but another choice of orbitals often changes a share by 10 to 60% of itself, and typically moves a centre by 0.1 eV, or by 0.3 for an early metal's d and 0.7 for a metal's p."}, "notes": ["Our DFT code projects the states on free atoms' orbitals, made orthogonal by Löwdin's method, and our own script averages over energy, so counts and shares are approximate.", "A shell's centre is the mean energy of the middle 80% of its filled states, over all its element's atoms, and its marks are the means around their 10% and 90% points. Its count includes its share of the bonds, so a formally empty shell has one too.", "Energies are from the Fermi level, and states are counted down to −12 eV, or −17 for Sc 3d and Hf 5d. A shell may have gaps between its marks, so its centre is a mean and needn't be a level. Weight in a distant band can pull a mark far out, and the centre too.", "Densities of states are of both spins, and are converged to about 5%, except beside narrow peaks and in dips. Those at the Fermi level are averaged over about 0.1 eV, so beside a steep edge they take in its tail.", "The rest of the states lies in shells that aren't named, such as most elements' outer s, or in no orbital, as between the atoms. Most metals' empty p shells aren't projected on, so their neighbours' counts and shares take in part of that weight.", "The d shell of Sc is wide enough to take in part of the neighbours' states, so its weight in the filled states and at the Fermi level can be too high.", "These states are calculated without spin–orbit coupling, which would split Hf 5d."], "structure": {"cell": {"a": 4.549, "b": 13.646, "c": 6.456}, "sites": [["Sc", "2a", 0, 0, 0], ["Sc", "4i", 0, 0.3332, 0], ["Sc", "4j", 0, 0.3316, 0.5], ["Hf", "2d", 0, 0, 0.5], ["Rh", "4l", 0, 0.5, 0.2542], ["Rh", "8n", 0, 0.1648, 0.2509]], "relaxed_in": "r²SCAN", "starting_structure": "a calculated one from the Alexandria database"}, "values": {"filled_shells": {"Sc 3d": {"electrons_per_atom": 1.8, "centre_eV": -2.89, "lower_mark_eV": -4.5, "upper_mark_eV": -0.9}, "Hf 5d": {"electrons_per_atom": 2.9, "centre_eV": -3.33, "lower_mark_eV": -4.7, "upper_mark_eV": -1.0}, "Rh 4d": {"electrons_per_atom": 8.4, "centre_eV": -3.16, "lower_mark_eV": -4.4, "upper_mark_eV": -1.9}}, "states_at_the_fermi_level_per_eV_per_atom": 0.49, "mean_states_per_eV_per_atom_in_ranges_from_the_fermi_level": {"−1.5 to 0 eV": 0.34, "−0.3 to 0 eV": 0.32, "0 to 0.3 eV": 0.71, "0 to 1.5 eV": 0.96}, "shares_at_the_fermi_level_percent": {"Rh 4d": 45, "Sc 3d": 29, "Hf 5d": 7, "the rest": 19}, "states_at_the_fermi_level_per_eV_per_atom_of_its_element": {"Sc 3d": 0.34, "Hf 5d": 0.43, "Rh 4d": 0.44}}, "ground_state": {"method": "r²SCAN", "program": "our DFT code", "energy_above_hull_meV_per_atom": 0, "magnetic_order": "none"}, "notes_on_the_results": {"notes": ["Within 1.5 eV of the Fermi level the density of states, per eV and atom and averaged over about 0.1 eV, is highest (1.62) at the upper end of that range. Within 1.5 eV of the Fermi level it is lowest (0.20) at −0.40 eV."]}, "run_times": {"this_property": ["Our DFT code, r²SCAN single point with density of states (12 atoms, 384 k-points, 2,250-point k-mesh for the density of states): 48 s on 16 vCPUs (AMD EPYC)."]}}